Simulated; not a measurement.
{"formula": "CrB6H16", "space_group": "P-1", "property": "band gap", "method": {"name": "HSE06, without phonons or spin–orbit coupling", "program": "dft", "known_error": "In our tests on 44 magnetic insulators of 3d metals, HSE06 missed the measured gap, mostly an edge of absorption, by 0.7 eV on average, and was usually too wide."}, "notes": ["The least direct gap is taken within one spin.", "HSE06's band edges were sought on its k-mesh, at points where the ground state's bands lie at or near their edges, and where its own levels pointed to a narrower gap. So a place that symmetry doesn't fix is usually taken from those bands, and is only rough.", "HSE06 can open a false gap in a magnetic chalcogenide, pnictide or intermetallic compound of V, Cr, Fe, Co or Ni that is really a metal, or make a real gap far too wide: in one of our tests three times the measured one.", "Excitations within a partly filled d shell can absorb light far below this gap.", "Coordinates of k are in the reciprocal axes of the conventional cell.", "The remaining notes are on the crystal's structure and ground state.", "r²SCAN+rVV10 can choose the wrong magnetic order, or give one to a crystal that really has none."], "caution": "The crystal's structure or ground state is in some doubt; see the notes after the results.", "values": {"band_gap_eV": 3.3, "gap_type": "indirect", "valence_top_at": "zone-boundary point k = (0, 0, 0.5)", "conduction_bottom_at": "zone-boundary point k = (0.5, −0.5, 0.5)", "least_direct_gap_eV": 3.46, "least_direct_gap_at": "near k = (0.21, −0.42, 0.26)"}, "structure": {"cell": {"a": 4.301, "b": 5.537, "c": 8.679, "alpha": 103.4, "beta": 93.01, "gamma": 111.3}, "sites": [["Cr", "1a", 0, 0, 0], ["B", "2i", 0.1079, 0.8234, 0.6235], ["B", "2i", 0.2733, 0.7943, 0.8112], ["B", "2i", 0.3224, 0.1126, 0.7932], ["H", "2i", 0.078, 0.7007, 0.9036], ["H", "2i", 0.124, 0.6082, 0.6859], ["H", "2i", 0.1923, 0.2513, 0.4047], ["H", "2i", 0.1507, 0.2232, 0.872], ["H", "2i", 0.2003, 0.1072, 0.6565], ["H", "2i", 0.2579, 0.7937, 0.5133], ["H", "2i", 0.3913, 0.7322, 0.1872], ["H", "2i", 0.5324, 0.7627, 0.8387]], "relaxed_in": "r²SCAN+rVV10", "starting_structure": "a measured one from the Crystallography Open Database"}, "ground_state": {"method": "r²SCAN+rVV10", "program": "dft", "energy_above_hull_meV_per_atom": 37, "band_gap_eV": 1.28, "magnetic_order": "ferromagnetic", "kind_of_order_is_decided_in_this_method": false}, "notes_on_the_results": {"notes": ["Both edges belong to the majority spin.", "The remaining notes are on the crystal's structure and ground state.", "Its volume ends 7% smaller than in the measured structure from which it began. The calculation leaves out thermal and zero-point expansion.", "The magnetic order is undecided, since the lowest states are too close to rank with confidence."]}, "run_times": {"this_property": ["HSE06 single point with band energies (23 atoms, 48 k-points, bands at 1 k-point, spin-polarised): 23 s on 16 vCPUs (AMD EPYC)."]}}